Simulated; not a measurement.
{"formula": "Sc2Pd3Cu4", "space_group": "C2/m", "property": "optical response and colour of a metal", "method": {"name": "r²SCAN", "program": "dft", "known_error": "In our tests on 21 metals, its reflectance near 633 nm missed the measured one by 4 percentage points in the median, but by 19 to 28 in copper, TiN and AuAl₂, and in an earlier test by 38 in VN."}, "notes": ["The spectrum is that of independent particles, without local fields or spin–orbit coupling. The free electrons' damping isn't calculated, but taken as 0.1 eV. The transitions between bands are smeared by 0.1 eV, and their lifetimes, which would smooth peaks and dips, are left out.", "A reflectance is a flat surface's at normal incidence, and the colour is that of its mirror reflection in daylight. They and ε are means over polarisations. The film is free-standing and has that mean ε, and the sunlight is AM1.5G. The sphere is far smaller than the wavelength, and a value for a range is a mean over photon energy. The dip is the lowest clear local minimum from 390 to 750 nm, and its place is only rough.", "r²SCAN puts the filled d bands of Cu too high, so any transitions from them begin too low, in a true metal by some tenths of an eV.", "The lowest plasmon is taken as the first energy at which ε₁ rises through zero with an ε₂ under 2, or under 5 if that zero is sharp. The strongest peak of energy loss can lie far higher. Over 8 eV ε₁ often grazes zero, so the plasmon can be many eV wide, and another zero could have counted. Its energy hasn't been tested against measurement."], "structure": {"cell": {"a": 8.939, "b": 3.815, "c": 8.208, "beta": 111.35}, "sites": [["Sc", "4i", 0.3334, 0, 0.7734], ["Pd", "2a", 0, 0, 0], ["Pd", "4i", 0.3383, 0, 0.4398], ["Cu", "4i", 0.0059, 0, 0.6676], ["Cu", "4i", 0.3318, 0, 0.107]], "relaxed_in": "r²SCAN", "starting_structure": "a calculated one from the Alexandria database"}, "values": {"unscreened_plasma_energy_of_free_electrons_eV": 4.17, "least_unscreened_plasma_energy_over_polarisations_eV": 4.02, "polarisation_of_plasmon_and_onset": "none, as they are those of the mean ε", "lowest_plasmon_eV": 10.45, "interband_onset_eV": null, "reflectance_percent": {"450 nm": 51, "550 nm": 48, "633 nm": 46, "650 nm": 46}, "permittivity_at_633_nm": {"ε1": 4.9, "ε2": 17}, "dip_in_reflectance": {"wavelength_nm": 700, "reflectance_percent": 44}, "interband_ε2": {"0.5 eV": 51, "0.75 eV": 41, "1 eV": 29, "1.25 eV": 20, "1.5 eV": 15, "2 eV": 17, "3 eV": 16, "5 eV": 8.3}, "colour_CIELAB": {"L*": 75, "a*": 0, "b*": -3, "C*": 3}, "sunlight_absorbed_by_an_opaque_piece_percent": 45, "daylight_through_a_10_nm_film_percent": 26, "width_of_hyperbolic_range_eV": 0.0, "absorption_of_a_small_sphere_in_water_um2_per_um3": {"400 to 700 nm": 13, "700 to 1350 nm": 7.4}, "mean_interband_ε2_from_800_to_2500_nm": 30}, "ground_state": {"method": "r²SCAN", "program": "dft", "energy_above_hull_meV_per_atom": 82, "magnetic_order": "none"}, "notes_on_the_results": {"notes": ["The free electrons' plasma energy is 4.17 eV (4.4 along b, 4.1 at 5° from a and 4.0 nearly perpendicular to the ab plane). The mean ε₁ first rises through zero at 1.58 eV, but with an ε₂ of 14 that is too damped to count as a plasmon. The lowest zero that is sharp, or has little loss, is the plasmon at 10.45 eV.", "Up to 8 eV, the mean ε₂ of the transitions between bands has a local peak of 18 at 2.7 eV. It is already over 1 at 0.3 eV, the lowest energy that is looked at, so no onset is given. A clear window, in which it stays under 1 just above the plasmon, is looked for only where the plasmon lies under 5 eV.", "At 633 nm, by axis, ε is 2.8 + 19i at 48° from c, 6.0 + 12i at 27° from a and 6.0 + 19i along b. Depending on the polarisation, the reflectance runs from 39 to 51%, a contrast of 12 points.", "The absorption of a small sphere of it in water has no strong, clear peak between 0.5 and 5 eV, but rises to 64 μm² per μm³ by 5 eV. The sphere's plasmon needs ε₁ near −3.5 and a small ε₂.", "From 2.77 eV to 3.50 eV, ε₁ is negative for one polarisation and positive for another, and that is the widest of several such stretches. But to count as hyperbolic it has to be larger in size than ε₂ in both, and no such range is 0.05 eV wide. Within that stretch it comes nearest at 3.34 eV, where ε is −1.6 + 18i at 3° from a and 1.3 + 16i nearly perpendicular to the ab plane."]}, "run_times": {"this_property": ["r²SCAN single point with independent-particle optics (9 atoms, 480 k-points, 240-point k-mesh for the optics, 144 bands, k·p interpolation between the k-points): 2.3 min on 4 vCPUs (AMD EPYC)."]}}